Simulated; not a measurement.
{"formula": "Ba3Bi2O6", "space_group": "P-1", "property": "electric field gradients and quadrupole couplings", "method": {"name": "r²SCAN", "program": "our DFT code", "known_error": "In our tests on 74 crystals, 83 quadrupole couplings of various elements lay typically 10% from the measured ones, and within 25% four times in five, though small ones can be far off."}, "notes": ["The gradients are for atoms at rest. Vzz is the tensor's principal value of largest size. A coupling is the size of eQVzz/h, for the isotope's tabulated quadrupole moment Q (Stone, IAEA, INDC(NDS)-0833, 2021, and for Bi arXiv:2503.19488). A site's number counts its element's sites in the structure's order. The gradients are calculated with harder PAW data than usual, which can change the gradients at elements other than Bi by about a tenth.", "Spin–orbit coupling is left out, which can move the gradients at and beside Bi. In our tests it moved some heavy elements' by next to nothing, and Bi's in Bi₂Se₃ by over half."], "structure": {"cell": {"a": 6.344, "b": 9.93, "c": 12.091, "alpha": 74.26, "beta": 89.59, "gamma": 71.58}, "sites": [["Ba", "1a", 0, 0, 0], ["Ba", "2i", 0.1159, 0.7279, 0.7838], ["Ba", "2i", 0.1799, 0.6026, 0.1997], ["Ba", "2i", 0.4065, 0.2095, 0.4254], ["Ba", "2i", 0.4925, 0.0343, 0.799], ["Bi", "2i", 0.0475, 0.8916, 0.3836], ["Bi", "2i", 0.2535, 0.5029, 0.5742], ["Bi", "2i", 0.3497, 0.3398, 0.989], ["O", "2i", 0.0278, 0.4212, 0.3456], ["O", "2i", 0.1181, 0.8757, 0.2193], ["O", "2i", 0.2229, 0.0391, 0.3699], ["O", "2i", 0.2579, 0.9453, 0.6676], ["O", "2i", 0.2758, 0.32, 0.1562], ["O", "2i", 0.2798, 0.1553, 0.9752], ["O", "2i", 0.3049, 0.7449, 0.9835], ["O", "2i", 0.3115, 0.279, 0.6396], ["O", "2i", 0.4449, 0.5557, 0.6853]], "relaxed_in": "r²SCAN", "starting_structure": "a guess, made by putting other elements into another crystal's structure, and relaxing or resizing it with learned potentials"}, "values": {"sites": {"Ba1": {"Vzz_1e21_V_per_m2": -10.1, "asymmetry": 0.56, "isotope": "137Ba", "quadrupole_coupling_size_MHz": 57.5, "highest_NQR_line_MHz": 30.2}, "Ba2": {"Vzz_1e21_V_per_m2": -11.8, "asymmetry": 0.57, "isotope": "137Ba", "quadrupole_coupling_size_MHz": 67.2, "highest_NQR_line_MHz": 35.3}, "Ba3": {"Vzz_1e21_V_per_m2": -19.0, "asymmetry": 0.33, "isotope": "137Ba", "quadrupole_coupling_size_MHz": 109, "highest_NQR_line_MHz": 55.4}, "Ba4": {"Vzz_1e21_V_per_m2": -10.2, "asymmetry": 0.55, "isotope": "137Ba", "quadrupole_coupling_size_MHz": 58.3, "highest_NQR_line_MHz": 30.6}, "Ba5": {"Vzz_1e21_V_per_m2": -9.53, "asymmetry": 0.64, "isotope": "137Ba", "quadrupole_coupling_size_MHz": 54.4, "highest_NQR_line_MHz": 29.0}, "Bi1": {"Vzz_1e21_V_per_m2": -57.5, "asymmetry": 0.14, "Vzz_axis": "at 56° to its shortest bond (to O)", "isotope": "209Bi", "quadrupole_coupling_size_MHz": 586, "highest_NQR_line_MHz": 97.6}, "Bi2": {"Vzz_1e21_V_per_m2": -47.2, "asymmetry": 0.48, "Vzz_axis": "at 54° to its shortest bond (to O)", "isotope": "209Bi", "quadrupole_coupling_size_MHz": 482, "highest_NQR_line_MHz": 78.8}, "Bi3": {"Vzz_1e21_V_per_m2": -51.6, "asymmetry": 0.1, "Vzz_axis": "at 53° to its shortest bond (to O)", "isotope": "209Bi", "quadrupole_coupling_size_MHz": 526, "highest_NQR_line_MHz": 87.6}, "O1": {"Vzz_1e21_V_per_m2": 7.35, "asymmetry": 0.08, "isotope": "17O", "quadrupole_coupling_size_MHz": 4.55, "highest_NQR_line_MHz": 1.36}, "O2": {"Vzz_1e21_V_per_m2": 7.2, "asymmetry": 0.13, "isotope": "17O", "quadrupole_coupling_size_MHz": 4.45, "highest_NQR_line_MHz": 1.33}, "O3": {"Vzz_1e21_V_per_m2": 6.73, "asymmetry": 0.18, "isotope": "17O", "quadrupole_coupling_size_MHz": 4.16, "highest_NQR_line_MHz": 1.24}, "O4": {"Vzz_1e21_V_per_m2": 8.09, "asymmetry": 0.06, "isotope": "17O", "quadrupole_coupling_size_MHz": 5.01, "highest_NQR_line_MHz": 1.5}, "O5": {"Vzz_1e21_V_per_m2": 7.91, "asymmetry": 0.12, "isotope": "17O", "quadrupole_coupling_size_MHz": 4.9, "highest_NQR_line_MHz": 1.47}, "O6": {"Vzz_1e21_V_per_m2": 7.58, "asymmetry": 0.05, "isotope": "17O", "quadrupole_coupling_size_MHz": 4.69, "highest_NQR_line_MHz": 1.41}, "O7": {"Vzz_1e21_V_per_m2": 7.87, "asymmetry": 0.19, "isotope": "17O", "quadrupole_coupling_size_MHz": 4.87, "highest_NQR_line_MHz": 1.45}, "O8": {"Vzz_1e21_V_per_m2": 7.32, "asymmetry": 0.31, "isotope": "17O", "quadrupole_coupling_size_MHz": 4.53, "highest_NQR_line_MHz": 1.34}, "O9": {"Vzz_1e21_V_per_m2": 6.83, "asymmetry": 0.15, "isotope": "17O", "quadrupole_coupling_size_MHz": 4.23, "highest_NQR_line_MHz": 1.26}}}, "ground_state": {"method": "r²SCAN", "program": "our DFT code", "energy_above_hull_meV_per_atom": 0, "magnetic_order": "none"}, "notes_on_the_results": {"notes": ["By Löwdin's projections, Bi1's p orbital along the axis of Vzz holds 0.83 electrons, and the two across it 0.57 each on average; Bi2's p orbital along the axis of Vzz holds 0.82 electrons, and the two across it 0.60 each on average; Bi3's p orbital along the axis of Vzz holds 0.85 electrons, and the two across it 0.59 each on average. These counts move charge from anions to cations, so they compare only between sites with like neighbours, and to about 0.03 electron. In our tests such counts followed large changes of a gradient, but not always those of about 10%.", "The remaining notes are on the crystal's structure and ground state.", "An estimate puts this formula's other structure higher. It rests on a stored DFT result in VASP's r²SCAN, shifted by a fit to the scale of our DFT code's r²SCAN. Only the shift depends on a structure that a learned potential relaxed.", "Without spin–orbit coupling, a wide gap in r²SCAN of an oxide of Bi is typically within about 10% of the measured edge of absorption."]}, "run_times": {"this_property": ["Our DFT code, r²SCAN single point with electric field gradients (33 atoms, 72 k-points, 800 eV cutoff): 66 s on 16 vCPUs (AMD EPYC).", "Our DFT code, r²SCAN single point (33 atoms, 72 k-points): 48 s on 16 vCPUs (AMD EPYC).", "Together these used 30 vCPU-minutes."]}}